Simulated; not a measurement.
{"formula": "CaCu3Sn2", "space_group": "C2/m", "property": "plasma frequency and Fermi velocity", "method": {"name": "r²SCAN", "program": "The DFT code and BoltzTraP2 26.3.1", "known_error": "In our tests on 28 metals, its plasma frequencies missed the measured ones by 13% in the median and were mostly too high, most of all in the magnets Fe and FeSn, at 1.7 and 2.6 times the measured."}, "notes": ["BoltzTraP2 interpolated the bands from 5126 irreducible k-points. The sums over the Fermi surface are at 300 K, without spin–orbit coupling. The plasma frequency is Drude's, unscreened. All electrons are taken to have one mean free path λ, which isn't calculated. Correlations that make electrons heavier are left out."], "structure": {"cell": {"a": 16.482, "b": 4.31, "c": 7.502, "beta": 115.78}, "sites": [["Ca", "4i", 0.1507, 0, 0.0969], ["Cu", "4i", 0.0129, 0, 0.6693], ["Cu", "4i", 0.3003, 0, 0.5301], ["Cu", "4i", 0.4156, 0, 0.3803], ["Sn", "4i", 0.1814, 0, 0.6698], ["Sn", "4i", 0.4706, 0, 0.7875]], "relaxed_in": "r²SCAN", "starting_structure": "a calculated one from the Alexandria database"}, "values": {"plasma_frequency_eV": 4.39, "rms_fermi_velocity_1e5_m_per_s": 6.49, "resistivity_times_mean_free_path_1e-16_ohm_m2": 17.5, "lowest_plasma_frequency_eV": 2.89, "highest_plasma_frequency_eV": 5.9, "resistivity_times_mean_free_path_along_best_axis_1e-16_ohm_m2": 9.96, "resistivity_times_mean_free_path_along_worst_axis_1e-16_ohm_m2": 37.9}, "ground_state": {"method": "r²SCAN", "program": "dft", "energy_above_hull_meV_per_atom": 70, "magnetic_order": "none"}, "notes_on_the_results": {"notes": ["The plasma frequency is 5.90 eV along b, 3.80 at 12° from a and 2.89 at 12° from the normal to the ab plane, with a root mean square of 4.39. On their own k-mesh, these sums have 0.35 states per eV and atom at the Fermi level.", "The resistivity times λ is 9.96 × 10⁻¹⁶ Ω m² along b, 22.6 at 14° from a and 37.9 at 14° from the normal to the ab plane, with a harmonic mean of 17.5."]}, "run_times": {"this_property": ["r²SCAN single point with band energies, 15 runs (12 atoms, 192 k-points): from 20 s (bands at 85 k-points) to 91 s (bands at 845 k-points) on 16 vCPUs, summing to 12 min.", "BoltzTraP2, band interpolation and Boltzmann transport, 4 runs (12 atoms, 7 bands): from 4 s (85 irreducible k-points) to 21 s (1,690 irreducible k-points) on 4 vCPUs (AMD EPYC), summing to 39 s.", "BoltzTraP2, band interpolation and Boltzmann transport (12 atoms, 7 bands, 5,126 irreducible k-points): 79 s on 32 vCPUs (AMD EPYC).", "Together these used 3.9 vCPU-hours."]}}